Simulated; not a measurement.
{"material": "amorphous Al₀.₇Ta₀.₃O₁.₅₄N₀.₁₇ on 4H-SiC", "family": "amorphous insulators on GaN and silicon carbide", "design": {"channel": "4H-SiC", "host": "Al", "guest": "Ta", "share": 0.3, "nitrogen": 0.1}, "what": "one periodic stack of amorphous Al₀.₇Ta₀.₃O₁.₅₄N₀.₁₇ and 4H-SiC(0001), with two interfaces", "formula": "Al28Ta12C120H24N8O72Si120", "method": "Quenched from the melt with the learned potential PET-MAD, and partly relaxed in r²SCAN with the channel's inner planes held. The barriers use this stack's line-up, HSE06 edges for the channel, and dielectric-dependent PBE0 edges for the vibrating glass. The channel is two mirrored halves, whose backs are capped with hydrogen and face each other across a gap.", "check_against_measurements": {"summary": "Barriers for holes were compared with 18 photoemission values from three groups, mostly of simple oxides on GaN. A change of insulator within one group's values was 0.63 eV off, against 1.03 eV for predicting no change, but among the metal oxides alone it was hardly better than predicting no change. Barriers for electrons failed the same check (1.6 eV off, no better than no change), and oxynitrides, the interface's own dipole and the other properties are unchecked.", "properties": {"barrier for holes": {"bar": "missed, with an error in a change of 0.63 eV, where 0.5 was allowed and predicting no change gives 1.03", "least_change_taken_as_resolved": "0.65 eV"}}, "failed": {"barrier for electrons": "an error in a change of 1.63 eV, against a bar of 0.50 and 1.60 for predicting no change"}}, "known_limit": "Against 12 measured cases on GaN and SiC, ten of this method's conduction edges were within about 0.8 eV, as often high as low. MgO's was about 3 eV too low, and that of an oxide of Al and Ti 1.5 eV too high. So a change in the barrier for electrons between insulators was no better than predicting none.", "caveats": ["By our own rule, a cell is partly crystallised if its cations' strongest Bragg peak is over half a perfect crystal's. Glassy ones have 0.15 to 0.4 of it, and some lie between.", "The hybrid's gaps of these glasses can miss those of real films by about 2 eV either way. Silica's is 9.9 eV against a measured 8.9 (Afanas'ev and Stesmans, 2000), and MgO's barriers on GaN are 2.3 eV for holes and 0.1 for electrons, against a measured 1.2 and 2.8 (Supardan and colleagues, 2019)."], "against_photoemission": "This very pair wasn't compared. In the check's Al₂O₃ on 4H-SiC, the insulator's conduction edge over the channel's valence edge is 0.82 eV below one group's measured value, and the barrier for holes is 0.71 eV above one group's measured value. Nitrogen moves the valence edge, and this design may miss by another amount.", "quench_ps": 13.8, "partly_crystallised": false, "strongest_bragg_peak_of_the_cations": 0.346, "barriers_ev": {"electrons": 0.518, "holes": 2.419}, "r2scan_gap_at_one_k_point_ev": 2.16, "largest_force_left_ev_angstrom": 0.083, "structure_from_learned_potential": {"lattice_angstrom": [[9.228, 5.328, 0.0], [-9.228, 5.328, 0.0], [0.0, 0.0, 44.863]], "sites_fractional": [["Si", 0.9992, 0.502, 0.6105], ["Si", 0.1644, 0.8343, 0.6105], ["Si", 0.9988, 0.9993, 0.6104], ["Si", 0.1647, 0.3354, 0.6095], ["Si", 0.3304, 0.6681, 0.6111], ["Si", 0.3368, 0.173, 0.6112], ["Si", 0.4983, 0.5031, 0.6104], ["Si", 0.6673, 0.8388, 0.6119], ["Si", 0.4983, 0.004, 0.6117], ["Si", 0.6665, 0.3408, 0.6123], ["Si", 0.8374, 0.6687, 0.6116], ["Si", 0.8347, 0.1693, 0.6105], ["C", 0.1655, 0.6684, 0.597], ["C", 0.3322, 0.0019, 0.5976], ["C", 0.1671, 0.169, 0.5974], ["C", 0.3315, 0.5033, 0.5962], ["C", 0.4978, 0.8358, 0.5978], ["C", 0.5012, 0.3375, 0.5961], ["C", 0.6695, 0.6711, 0.5985], ["C", 0.8335, 0.0032, 0.5966], ["C", 0.6663, 0.17, 0.5982], ["C", 0.8342, 0.5021, 0.5969], ["C", 0.0001, 0.8339, 0.596], ["C", 0.9983, 0.3354, 0.5966], ["Si", 0.1663, 0.6669, 0.5547], ["Si", 0.3333, 0.0003, 0.555], ["Si", 0.1671, 0.1671, 0.5549], ["Si", 0.3331, 0.5007, 0.5545], ["Si", 0.4995, 0.8337, 0.5552], ["Si", 0.5003, 0.3339, 0.5547], ["Si", 0.6676, 0.6677, 0.5554], ["Si", 0.8332, 0.0004, 0.5547], ["Si", 0.6663, 0.1672, 0.5553], ["Si", 0.8332, 0.5003, 0.5548], ["Si", 0.9998, 0.833, 0.5545], ["Si", 0.9993, 0.3335, 0.5544], ["C", 0.1667, 0.5, 0.5408], ["C", 0.3333, 0.8333, 0.5408], ["C", 0.1667, 1.0, 0.5408], ["C", 0.3333, 0.3333, 0.5408], ["C", 0.5, 0.6667, 0.5408], ["C", 0.5, 0.1667, 0.5408], ["C", 0.6667, 0.5, 0.5408], ["C", 0.8333, 0.8333, 0.5408], ["C", 0.6667, 1.0, 0.5408], ["C", 0.8333, 0.3333, 0.5408], ["C", 0.0, 0.6667, 0.5408], ["C", 0.0, 0.1667, 0.5408], ["Si", 0.1667, 0.5, 0.4986], ["Si", 0.3333, 0.8333, 0.4986], ["Si", 0.1667, 1.0, 0.4986], ["Si", 0.3333, 0.3333, 0.4986], ["Si", 0.5, 0.6667, 0.4986], ["Si", 0.5, 0.1667, 0.4986], ["Si", 0.6667, 0.5, 0.4986], ["Si", 0.8333, 0.8333, 0.4986], ["Si", 0.6667, 1.0, 0.4986], ["Si", 0.8333, 0.3333, 0.4986], ["Si", 0.0, 0.6667, 0.4986], ["Si", 0.0, 0.1667, 0.4986], ["C", 0.1667, 0.6667, 0.4845], ["C", 0.3333, 0.0, 0.4845], ["C", 0.1667, 0.1667, 0.4845], ["C", 0.3333, 0.5, 0.4845], ["C", 0.5, 0.8333, 0.4845], ["C", 0.5, 0.3333, 0.4845], ["C", 0.6667, 0.6667, 0.4845], ["C", 0.8333, 0.0, 0.4845], ["C", 0.6667, 0.1667, 0.4845], ["C", 0.8333, 0.5, 0.4845], ["C", 0.0, 0.8333, 0.4845], ["C", 0.0, 0.3333, 0.4845], ["Si", 0.1667, 0.6667, 0.4425], ["Si", 0.3333, 0.0, 0.4425], ["Si", 0.1667, 0.1667, 0.4425], ["Si", 0.3333, 0.5, 0.4425], ["Si", 0.5, 0.8333, 0.4425], ["Si", 0.5, 0.3333, 0.4425], ["Si", 0.6667, 0.6667, 0.4425], ["Si", 0.8333, 0.0, 0.4425], ["Si", 0.6667, 0.1667, 0.4425], ["Si", 0.8333, 0.5, 0.4425], ["Si", 0.0, 0.8333, 0.4425], ["Si", 0.0, 0.3333, 0.4425], ["C", 1.0, 0.5, 0.4286], ["C", 0.1667, 0.8333, 0.4286], ["C", 0.0, 0.0, 0.4286], ["C", 0.1667, 0.3333, 0.4286], ["C", 0.3333, 0.6667, 0.4286], ["C", 0.3333, 0.1667, 0.4286], ["C", 0.5, 0.5, 0.4286], ["C", 0.6667, 0.8333, 0.4286], ["C", 0.5, 1.0, 0.4286], ["C", 0.6667, 0.3333, 0.4286], ["C", 0.8333, 0.6667, 0.4286], ["C", 0.8333, 0.1667, 0.4286], ["Si", 1.0, 0.5, 0.3864], ["Si", 0.1667, 0.8333, 0.3864], ["Si", 0.0, 0.0, 0.3864], ["Si", 0.1667, 0.3333, 0.3864], ["Si", 0.3333, 0.6667, 0.3864], ["Si", 0.3333, 0.1667, 0.3864], ["Si", 0.5, 0.5, 0.3864], ["Si", 0.6667, 0.8333, 0.3864], ["Si", 0.5, 1.0, 0.3864], ["Si", 0.6667, 0.3333, 0.3864], ["Si", 0.8333, 0.6667, 0.3864], ["Si", 0.8333, 0.1667, 0.3864], ["C", 0.1667, 0.6667, 0.3723], ["C", 0.3333, 0.0, 0.3723], ["C", 0.1667, 0.1667, 0.3723], ["C", 0.3333, 0.5, 0.3723], ["C", 0.5, 0.8333, 0.3723], ["C", 0.5, 0.3333, 0.3723], ["C", 0.6667, 0.6667, 0.3723], ["C", 0.8333, 0.0, 0.3723], ["C", 0.6667, 0.1667, 0.3723], ["C", 0.8333, 0.5, 0.3723], ["C", 0.0, 0.8333, 0.3723], ["C", 0.0, 0.3333, 0.3723], ["H", 0.1667, 0.6667, 0.3484], ["H", 0.3333, 0.0, 0.3484], ["H", 0.1667, 0.1667, 0.3484], ["H", 0.3333, 0.5, 0.3484], ["H", 0.5, 0.8333, 0.3484], ["H", 0.5, 0.3333, 0.3484], ["H", 0.6667, 0.6667, 0.3484], ["H", 0.8333, 0.0, 0.3484], ["H", 0.6667, 0.1667, 0.3484], ["H", 0.8333, 0.5, 0.3484], ["H", 0.0, 0.8333, 0.3484], ["H", 0.0, 0.3333, 0.3484], ["Si", 0.0043, 0.5075, 0.9994], ["Si", 0.1711, 0.8365, 0.001], ["Si", 0.0053, 0.0082, 0.0014], ["Si", 0.1703, 0.3386, 0.9988], ["Si", 0.3368, 0.6687, 0.999], ["Si", 0.3387, 0.1744, 0.0009], ["Si", 0.5028, 0.5049, 0.9986], ["Si", 0.6784, 0.8417, 0.9986], ["Si", 0.5033, 0.0042, 0.9996], ["Si", 0.6688, 0.3382, 0.0001], ["Si", 0.8361, 0.6681, 0.9988], ["Si", 0.835, 0.1726, 0.0011], ["C", 0.1718, 0.6697, 0.0143], ["C", 0.3366, 0.0052, 0.014], ["C", 0.1711, 0.1734, 0.0144], ["C", 0.3362, 0.5033, 0.0133], ["C", 0.5049, 0.8358, 0.0123], ["C", 0.504, 0.3397, 0.0142], ["C", 0.6696, 0.6703, 0.013], ["C", 0.8383, 0.0066, 0.0149], ["C", 0.6673, 0.1708, 0.0144], ["C", 0.8367, 0.5026, 0.0141], ["C", 0.0025, 0.8375, 0.0134], ["C", 0.005, 0.3399, 0.0133], ["Si", 0.1676, 0.6667, 0.0561], ["Si", 0.334, 0.001, 0.0561], ["Si", 0.1673, 0.1681, 0.0563], ["Si", 0.3338, 0.5006, 0.0557], ["Si", 0.5008, 0.8333, 0.0553], ["Si", 0.501, 0.3348, 0.0561], ["Si", 0.6669, 0.6671, 0.0554], ["Si", 0.8338, 0.0007, 0.0564], ["Si", 0.6665, 0.1674, 0.0562], ["Si", 0.8338, 0.5002, 0.0559], ["Si", 1.0, 0.8337, 0.0559], ["Si", 0.0012, 0.3348, 0.0557], ["C", 0.1667, 0.5, 0.07], ["C", 0.3333, 0.8333, 0.07], ["C", 0.1667, 1.0, 0.07], ["C", 0.3333, 0.3333, 0.07], ["C", 0.5, 0.6667, 0.07], ["C", 0.5, 0.1667, 0.07], ["C", 0.6667, 0.5, 0.07], ["C", 0.8333, 0.8333, 0.07], ["C", 0.6667, 1.0, 0.07], ["C", 0.8333, 0.3333, 0.07], ["C", 0.0, 0.6667, 0.07], ["C", 0.0, 0.1667, 0.07], ["Si", 0.1667, 0.5, 0.1122], ["Si", 0.3333, 0.8333, 0.1122], ["Si", 0.1667, 1.0, 0.1122], ["Si", 0.3333, 0.3333, 0.1122], ["Si", 0.5, 0.6667, 0.1122], ["Si", 0.5, 0.1667, 0.1122], ["Si", 0.6667, 0.5, 0.1122], ["Si", 0.8333, 0.8333, 0.1122], ["Si", 0.6667, 1.0, 0.1122], ["Si", 0.8333, 0.3333, 0.1122], ["Si", 0.0, 0.6667, 0.1122], ["Si", 0.0, 0.1667, 0.1122], ["C", 0.1667, 0.6667, 0.1263], ["C", 0.3333, 0.0, 0.1263], ["C", 0.1667, 0.1667, 0.1263], ["C", 0.3333, 0.5, 0.1263], ["C", 0.5, 0.8333, 0.1263], ["C", 0.5, 0.3333, 0.1263], ["C", 0.6667, 0.6667, 0.1263], ["C", 0.8333, 0.0, 0.1263], ["C", 0.6667, 0.1667, 0.1263], ["C", 0.8333, 0.5, 0.1263], ["C", 0.0, 0.8333, 0.1263], ["C", 0.0, 0.3333, 0.1263], ["Si", 0.1667, 0.6667, 0.1684], ["Si", 0.3333, 0.0, 0.1684], ["Si", 0.1667, 0.1667, 0.1684], ["Si", 0.3333, 0.5, 0.1684], ["Si", 0.5, 0.8333, 0.1684], ["Si", 0.5, 0.3333, 0.1684], ["Si", 0.6667, 0.6667, 0.1684], ["Si", 0.8333, 0.0, 0.1684], ["Si", 0.6667, 0.1667, 0.1684], ["Si", 0.8333, 0.5, 0.1684], ["Si", 0.0, 0.8333, 0.1684], ["Si", 0.0, 0.3333, 0.1684], ["C", 1.0, 0.5, 0.1823], ["C", 0.1667, 0.8333, 0.1823], ["C", 0.0, 0.0, 0.1823], ["C", 0.1667, 0.3333, 0.1823], ["C", 0.3333, 0.6667, 0.1823], ["C", 0.3333, 0.1667, 0.1823], ["C", 0.5, 0.5, 0.1823], ["C", 0.6667, 0.8333, 0.1823], ["C", 0.5, 1.0, 0.1823], ["C", 0.6667, 0.3333, 0.1823], ["C", 0.8333, 0.6667, 0.1823], ["C", 0.8333, 0.1667, 0.1823], ["Si", 1.0, 0.5, 0.2245], ["Si", 0.1667, 0.8333, 0.2245], ["Si", 0.0, 0.0, 0.2245], ["Si", 0.1667, 0.3333, 0.2245], ["Si", 0.3333, 0.6667, 0.2245], ["Si", 0.3333, 0.1667, 0.2245], ["Si", 0.5, 0.5, 0.2245], ["Si", 0.6667, 0.8333, 0.2245], ["Si", 0.5, 1.0, 0.2245], ["Si", 0.6667, 0.3333, 0.2245], ["Si", 0.8333, 0.6667, 0.2245], ["Si", 0.8333, 0.1667, 0.2245], ["C", 0.1667, 0.6667, 0.2386], ["C", 0.3333, 0.0, 0.2386], ["C", 0.1667, 0.1667, 0.2386], ["C", 0.3333, 0.5, 0.2386], ["C", 0.5, 0.8333, 0.2386], ["C", 0.5, 0.3333, 0.2386], ["C", 0.6667, 0.6667, 0.2386], ["C", 0.8333, 0.0, 0.2386], ["C", 0.6667, 0.1667, 0.2386], ["C", 0.8333, 0.5, 0.2386], ["C", 0.0, 0.8333, 0.2386], ["C", 0.0, 0.3333, 0.2386], ["H", 0.1667, 0.6667, 0.2624], ["H", 0.3333, 0.0, 0.2624], ["H", 0.1667, 0.1667, 0.2624], ["H", 0.3333, 0.5, 0.2624], ["H", 0.5, 0.8333, 0.2624], ["H", 0.5, 0.3333, 0.2624], ["H", 0.6667, 0.6667, 0.2624], ["H", 0.8333, 0.0, 0.2624], ["H", 0.6667, 0.1667, 0.2624], ["H", 0.8333, 0.5, 0.2624], ["H", 0.0, 0.8333, 0.2624], ["H", 0.0, 0.3333, 0.2624], ["O", 0.0873, 0.1512, 0.8532], ["Al", 0.5096, 0.34, 0.9382], ["O", 0.0634, 0.8195, 0.8349], ["O", 0.6526, 0.7657, 0.7328], ["N", 0.475, 0.4959, 0.6477], ["O", 0.3006, 0.4964, 0.8554], ["O", 0.5408, 0.7235, 0.8378], ["O", 0.7149, 0.8611, 0.9632], ["O", 0.1424, 0.0481, 0.9155], ["O", 0.9654, 0.5653, 0.8632], ["O", 0.1304, 0.5421, 0.8153], ["N", 0.2075, 0.5589, 0.9082], ["Ta", 0.5467, 0.241, 0.8368], ["Al", 0.1882, 0.18, 0.9428], ["Ta", 0.3392, 0.5145, 0.9294], ["N", 0.2717, 0.0859, 0.8041], ["O", 0.8417, 0.3599, 0.9165], ["O", 0.6957, 0.3128, 0.8621], ["Al", 0.1691, 0.6608, 0.6749], ["Al", 0.2853, 0.8562, 0.7344], ["O", 0.8081, 0.1296, 0.7481], ["Al", 0.7536, 0.6948, 0.7169], ["N", 0.6718, 0.3703, 0.65], ["Ta", 0.2617, 0.916, 0.8304], ["O", 0.5047, 0.0064, 0.964], ["O", 0.4638, 0.1715, 0.9163], ["Al", 0.9397, 0.1712, 0.8417], ["Al", 0.8924, 0.6641, 0.8457], ["Al", 0.84, 0.4986, 0.6724], ["N", 0.4602, 0.3615, 0.8462], ["Ta", 0.2436, 0.6489, 0.7829], ["O", 0.6473, 0.0441, 0.9099], ["Al", 0.976, 0.1722, 0.7673], ["O", 0.8292, 0.5971, 0.8093], ["O", 0.7293, 0.6379, 0.8632], ["O", 0.2662, 0.3527, 0.8031], ["O", 0.2844, 0.2871, 0.7481], ["O", 0.0052, 0.5258, 0.9627], ["O", 0.6397, 0.3057, 0.7994], ["Ta", 0.6383, 0.9276, 0.7407], ["O", 0.3144, 0.0709, 0.8612], ["N", 0.3601, 0.1784, 0.6489], ["O", 0.2912, 0.8331, 0.6949], ["O", 0.8914, 0.8503, 0.6988], ["Al", 0.489, 0.024, 0.9269], ["O", 0.9913, 0.658, 0.9176], ["O", 0.9485, 0.173, 0.804], ["O", 0.9978, 0.6388, 0.6951], ["O", 0.8668, 0.6719, 0.6484], ["O", 0.6733, 0.4906, 0.9188], ["Al", 0.8645, 0.3919, 0.8782], ["Al", 0.6905, 0.6446, 0.9012], ["O", 0.8314, 0.179, 0.9657], ["Al", 0.812, 0.1919, 0.9289], ["O", 0.1796, 0.8234, 0.9652], ["O", 0.6573, 0.0013, 0.7019], ["Al", 0.3789, 0.4339, 0.7724], ["Al", 0.0255, 0.032, 0.7095], ["O", 0.0445, 0.2021, 0.6981], ["O", 0.6659, 0.8626, 0.6475], ["O", 0.9918, 0.9778, 0.6458], ["Ta", 0.3442, 0.0401, 0.6784], ["Al", 0.3137, 0.4918, 0.6662], ["O", 0.4737, 0.1962, 0.7003], ["Al", 0.0002, 0.8427, 0.6672], ["O", 0.8379, 0.6567, 0.9632], ["Al", 0.2271, 0.106, 0.7627], ["N", 0.3606, 0.8282, 0.8046], ["Al", 0.9728, 0.615, 0.7348], ["Al", 0.8865, 0.3066, 0.7321], ["O", 0.6644, 0.3506, 0.9633], ["Al", 0.7549, 0.9787, 0.8909], ["Ta", 0.1636, 0.698, 0.9326], ["O", 0.9781, 0.3336, 0.862], ["O", 0.3534, 0.5781, 0.7645], ["Ta", 0.5612, 0.894, 0.8223], ["O", 0.342, 0.1948, 0.9644], ["O", 0.1515, 0.9941, 0.6905], ["O", 0.1531, 0.3459, 0.6461], ["O", 0.2796, 0.009, 0.7415], ["O", 0.3564, 0.4086, 0.6968], ["O", 0.1797, 0.3363, 0.9614], ["O", 0.0613, 0.3435, 0.7467], ["Al", 0.287, 0.0468, 0.9006], ["O", 0.3098, 0.891, 0.9132], ["O", 0.3085, 0.6514, 0.6484], ["Ta", 0.5167, 0.3732, 0.6738], ["O", 0.8383, 0.6559, 0.7472], ["O", 0.6546, 0.9245, 0.7869], ["O", 0.8372, 0.1694, 0.6484], ["O", 0.5104, 0.04, 0.8376], ["O", 0.8516, 0.4328, 0.751], ["O", 0.5015, 0.6004, 0.8987], ["Ta", 0.1643, 0.554, 0.8594], ["Al", 0.1969, 0.3532, 0.7195], ["N", 0.1436, 0.6931, 0.7532], ["O", 0.325, 0.6501, 0.9613], ["O", 0.874, 0.3465, 0.6948], ["O", 0.3315, 0.3365, 0.9195], ["O", 0.0188, 0.0309, 0.9644], ["O", 0.5631, 0.4903, 0.7728], ["O", 0.489, 0.496, 0.9617], ["O", 0.2603, 0.7571, 0.8579], ["O", 0.5057, 0.0111, 0.6496], ["O", 0.1709, 0.4921, 0.6917], ["Al", 0.0004, 0.3172, 0.672], ["O", 0.6933, 0.5273, 0.6967], ["Ta", 0.2581, 0.2262, 0.8317], ["Al", 0.868, 0.945, 0.9396], ["Al", 0.669, 0.0115, 0.664], ["O", 0.4475, 0.8675, 0.7457], ["O", 0.7765, 0.8348, 0.9072], ["O", 0.158, 0.8263, 0.6481], ["Ta", 0.7331, 0.4888, 0.7777], ["Al", 0.8314, 0.5091, 0.9406], ["O", 0.9003, 0.0991, 0.9154], ["Al", 0.4923, 0.5539, 0.8572], ["O", 0.0001, 0.5008, 0.6483], ["O", 0.7591, 0.0176, 0.8526], ["O", 0.0384, 0.0566, 0.7502]]}, "structure_after_r2scan": {"lattice_angstrom": [[9.228, 5.328, 0.0], [-9.228, 5.328, 0.0], [0.0, 0.0, 44.863]], "sites_fractional": [["Si", 0.9983, 0.5006, 0.6109], ["Si", 0.1635, 0.8338, 0.6099], ["Si", 0.9962, 0.9968, 0.6102], ["Si", 0.1615, 0.33, 0.6099], ["Si", 0.3272, 0.662, 0.6117], ["Si", 0.335, 0.1678, 0.6109], ["Si", 0.4951, 0.4972, 0.6107], ["Si", 0.6648, 0.8339, 0.6116], ["Si", 0.4965, 0.9986, 0.6113], ["Si", 0.6651, 0.3367, 0.6121], ["Si", 0.8357, 0.667, 0.6109], ["Si", 0.8321, 0.1639, 0.6106], ["C", 0.1647, 0.6667, 0.5973], ["C", 0.332, 0.9989, 0.597], ["C", 0.1654, 0.1654, 0.5974], ["C", 0.3287, 0.4984, 0.5966], ["C", 0.4951, 0.8304, 0.5979], ["C", 0.4994, 0.3334, 0.5961], ["C", 0.6665, 0.6666, 0.5985], ["C", 0.8312, 0.9992, 0.5963], ["C", 0.6648, 0.1662, 0.5983], ["C", 0.833, 0.4999, 0.5969], ["C", 0.9983, 0.8322, 0.5957], ["C", 0.9962, 0.3324, 0.5971], ["Si", 0.1664, 0.6666, 0.5549], ["Si", 0.3334, 0.9998, 0.5548], ["Si", 0.1669, 0.1666, 0.555], ["Si", 0.3325, 0.4998, 0.5547], ["Si", 0.4987, 0.8325, 0.5552], ["Si", 0.5, 0.3333, 0.5547], ["Si", 0.667, 0.6668, 0.5554], ["Si", 0.8328, 0.9997, 0.5547], ["Si", 0.6662, 0.1666, 0.5553], ["Si", 0.8332, 0.4999, 0.5548], ["Si", 0.9995, 0.8328, 0.5543], ["Si", 0.9989, 0.333, 0.5547], ["C", 0.1667, 0.5, 0.5408], ["C", 0.3333, 0.8333, 0.5408], ["C", 0.1667, 1.0, 0.5408], ["C", 0.3333, 0.3333, 0.5408], ["C", 0.5, 0.6667, 0.5408], ["C", 0.5, 0.1667, 0.5408], ["C", 0.6667, 0.5, 0.5408], ["C", 0.8333, 0.8333, 0.5408], ["C", 0.6667, 1.0, 0.5408], ["C", 0.8333, 0.3333, 0.5408], ["C", 0.0, 0.6667, 0.5408], ["C", 0.0, 0.1667, 0.5408], ["Si", 0.1667, 0.5, 0.4986], ["Si", 0.3333, 0.8333, 0.4986], ["Si", 0.1667, 1.0, 0.4986], ["Si", 0.3333, 0.3333, 0.4986], ["Si", 0.5, 0.6667, 0.4986], ["Si", 0.5, 0.1667, 0.4986], ["Si", 0.6667, 0.5, 0.4986], ["Si", 0.8333, 0.8333, 0.4986], ["Si", 0.6667, 1.0, 0.4986], ["Si", 0.8333, 0.3333, 0.4986], ["Si", 0.0, 0.6667, 0.4986], ["Si", 0.0, 0.1667, 0.4986], ["C", 0.1667, 0.6667, 0.4845], ["C", 0.3333, 0.0, 0.4845], ["C", 0.1667, 0.1667, 0.4845], ["C", 0.3333, 0.5, 0.4845], ["C", 0.5, 0.8333, 0.4845], ["C", 0.5, 0.3333, 0.4845], ["C", 0.6667, 0.6667, 0.4845], ["C", 0.8333, 0.0, 0.4845], ["C", 0.6667, 0.1667, 0.4845], ["C", 0.8333, 0.5, 0.4845], ["C", 0.0, 0.8333, 0.4845], ["C", 0.0, 0.3333, 0.4845], ["Si", 0.1667, 0.6667, 0.4425], ["Si", 0.3333, 0.0, 0.4425], ["Si", 0.1667, 0.1667, 0.4425], ["Si", 0.3333, 0.5, 0.4425], ["Si", 0.5, 0.8333, 0.4425], ["Si", 0.5, 0.3333, 0.4425], ["Si", 0.6667, 0.6667, 0.4425], ["Si", 0.8333, 0.0, 0.4425], ["Si", 0.6667, 0.1667, 0.4425], ["Si", 0.8333, 0.5, 0.4425], ["Si", 0.0, 0.8333, 0.4425], ["Si", 0.0, 0.3333, 0.4425], ["C", 1.0, 0.5, 0.4286], ["C", 0.1667, 0.8333, 0.4286], ["C", 0.0, 0.0, 0.4286], ["C", 0.1667, 0.3333, 0.4286], ["C", 0.3333, 0.6667, 0.4286], ["C", 0.3333, 0.1667, 0.4286], ["C", 0.5, 0.5, 0.4286], ["C", 0.6667, 0.8333, 0.4286], ["C", 0.5, 1.0, 0.4286], ["C", 0.6667, 0.3333, 0.4286], ["C", 0.8333, 0.6667, 0.4286], ["C", 0.8333, 0.1667, 0.4286], ["Si", 1.0, 0.5, 0.3864], ["Si", 0.1667, 0.8333, 0.3864], ["Si", 0.0, 0.0, 0.3864], ["Si", 0.1667, 0.3333, 0.3864], ["Si", 0.3333, 0.6667, 0.3864], ["Si", 0.3333, 0.1667, 0.3864], ["Si", 0.5, 0.5, 0.3864], ["Si", 0.6667, 0.8333, 0.3864], ["Si", 0.5, 1.0, 0.3864], ["Si", 0.6667, 0.3333, 0.3864], ["Si", 0.8333, 0.6667, 0.3864], ["Si", 0.8333, 0.1667, 0.3864], ["C", 0.1667, 0.6667, 0.3723], ["C", 0.3333, 0.0, 0.3723], ["C", 0.1667, 0.1667, 0.3723], ["C", 0.3333, 0.5, 0.3723], ["C", 0.5, 0.8333, 0.3723], ["C", 0.5, 0.3333, 0.3723], ["C", 0.6667, 0.6667, 0.3723], ["C", 0.8333, 0.0, 0.3723], ["C", 0.6667, 0.1667, 0.3723], ["C", 0.8333, 0.5, 0.3723], ["C", 0.0, 0.8333, 0.3723], ["C", 0.0, 0.3333, 0.3723], ["H", 0.1667, 0.6667, 0.3484], ["H", 0.3333, 0.0, 0.3484], ["H", 0.1667, 0.1667, 0.3484], ["H", 0.3333, 0.5, 0.3484], ["H", 0.5, 0.8333, 0.3484], ["H", 0.5, 0.3333, 0.3484], ["H", 0.6667, 0.6667, 0.3484], ["H", 0.8333, 0.0, 0.3484], ["H", 0.6667, 0.1667, 0.3484], ["H", 0.8333, 0.5, 0.3484], ["H", 0.0, 0.8333, 0.3484], ["H", 0.0, 0.3333, 0.3484], ["Si", 0.0012, 0.5023, 0.9999], ["Si", 0.1688, 0.8321, 0.0007], ["Si", 0.0027, 0.0034, 0.0016], ["Si", 0.1678, 0.3338, 0.9991], ["Si", 0.3338, 0.6642, 0.9991], ["Si", 0.3366, 0.1697, 0.0012], ["Si", 0.5007, 0.5009, 0.9988], ["Si", 0.6759, 0.8377, 0.9988], ["Si", 0.5015, 0.0003, 0.9998], ["Si", 0.6664, 0.3335, 0.0006], ["Si", 0.8334, 0.6638, 0.9987], ["Si", 0.8331, 0.1684, 0.0013], ["C", 0.1693, 0.6659, 0.0142], ["C", 0.3345, 0.0009, 0.0138], ["C", 0.1691, 0.1691, 0.0143], ["C", 0.3341, 0.4996, 0.0132], ["C", 0.5026, 0.832, 0.0122], ["C", 0.5018, 0.336, 0.0143], ["C", 0.6677, 0.6667, 0.0129], ["C", 0.8365, 0.0031, 0.0149], ["C", 0.6658, 0.167, 0.0145], ["C", 0.8343, 0.4991, 0.0142], ["C", 0.0005, 0.8333, 0.0132], ["C", 0.003, 0.3359, 0.0133], ["Si", 0.1672, 0.6661, 0.0561], ["Si", 0.3335, 0.0002, 0.056], ["Si", 0.1669, 0.1674, 0.0563], ["Si", 0.3334, 0.4999, 0.0557], ["Si", 0.5004, 0.8326, 0.0553], ["Si", 0.5006, 0.3342, 0.0562], ["Si", 0.6666, 0.6664, 0.0554], ["Si", 0.8336, 0.0002, 0.0564], ["Si", 0.6662, 0.1668, 0.0562], ["Si", 0.8334, 0.4997, 0.056], ["Si", 0.9996, 0.8329, 0.0558], ["Si", 0.001, 0.3341, 0.0558], ["C", 0.1667, 0.5, 0.07], ["C", 0.3333, 0.8333, 0.07], ["C", 0.1667, 1.0, 0.07], ["C", 0.3333, 0.3333, 0.07], ["C", 0.5, 0.6667, 0.07], ["C", 0.5, 0.1667, 0.07], ["C", 0.6667, 0.5, 0.07], ["C", 0.8333, 0.8333, 0.07], ["C", 0.6667, 1.0, 0.07], ["C", 0.8333, 0.3333, 0.07], ["C", 0.0, 0.6667, 0.07], ["C", 0.0, 0.1667, 0.07], ["Si", 0.1667, 0.5, 0.1122], ["Si", 0.3333, 0.8333, 0.1122], ["Si", 0.1667, 1.0, 0.1122], ["Si", 0.3333, 0.3333, 0.1122], ["Si", 0.5, 0.6667, 0.1122], ["Si", 0.5, 0.1667, 0.1122], ["Si", 0.6667, 0.5, 0.1122], ["Si", 0.8333, 0.8333, 0.1122], ["Si", 0.6667, 1.0, 0.1122], ["Si", 0.8333, 0.3333, 0.1122], ["Si", 0.0, 0.6667, 0.1122], ["Si", 0.0, 0.1667, 0.1122], ["C", 0.1667, 0.6667, 0.1263], ["C", 0.3333, 0.0, 0.1263], ["C", 0.1667, 0.1667, 0.1263], ["C", 0.3333, 0.5, 0.1263], ["C", 0.5, 0.8333, 0.1263], ["C", 0.5, 0.3333, 0.1263], ["C", 0.6667, 0.6667, 0.1263], ["C", 0.8333, 0.0, 0.1263], ["C", 0.6667, 0.1667, 0.1263], ["C", 0.8333, 0.5, 0.1263], ["C", 0.0, 0.8333, 0.1263], ["C", 0.0, 0.3333, 0.1263], ["Si", 0.1667, 0.6667, 0.1684], ["Si", 0.3333, 0.0, 0.1684], ["Si", 0.1667, 0.1667, 0.1684], ["Si", 0.3333, 0.5, 0.1684], ["Si", 0.5, 0.8333, 0.1684], ["Si", 0.5, 0.3333, 0.1684], ["Si", 0.6667, 0.6667, 0.1684], ["Si", 0.8333, 0.0, 0.1684], ["Si", 0.6667, 0.1667, 0.1684], ["Si", 0.8333, 0.5, 0.1684], ["Si", 0.0, 0.8333, 0.1684], ["Si", 0.0, 0.3333, 0.1684], ["C", 1.0, 0.5, 0.1823], ["C", 0.1667, 0.8333, 0.1823], ["C", 0.0, 0.0, 0.1823], ["C", 0.1667, 0.3333, 0.1823], ["C", 0.3333, 0.6667, 0.1823], ["C", 0.3333, 0.1667, 0.1823], ["C", 0.5, 0.5, 0.1823], ["C", 0.6667, 0.8333, 0.1823], ["C", 0.5, 1.0, 0.1823], ["C", 0.6667, 0.3333, 0.1823], ["C", 0.8333, 0.6667, 0.1823], ["C", 0.8333, 0.1667, 0.1823], ["Si", 1.0, 0.5, 0.2245], ["Si", 0.1667, 0.8333, 0.2245], ["Si", 0.0, 0.0, 0.2245], ["Si", 0.1667, 0.3333, 0.2245], ["Si", 0.3333, 0.6667, 0.2245], ["Si", 0.3333, 0.1667, 0.2245], ["Si", 0.5, 0.5, 0.2245], ["Si", 0.6667, 0.8333, 0.2245], ["Si", 0.5, 1.0, 0.2245], ["Si", 0.6667, 0.3333, 0.2245], ["Si", 0.8333, 0.6667, 0.2245], ["Si", 0.8333, 0.1667, 0.2245], ["C", 0.1667, 0.6667, 0.2386], ["C", 0.3333, 0.0, 0.2386], ["C", 0.1667, 0.1667, 0.2386], ["C", 0.3333, 0.5, 0.2386], ["C", 0.5, 0.8333, 0.2386], ["C", 0.5, 0.3333, 0.2386], ["C", 0.6667, 0.6667, 0.2386], ["C", 0.8333, 0.0, 0.2386], ["C", 0.6667, 0.1667, 0.2386], ["C", 0.8333, 0.5, 0.2386], ["C", 0.0, 0.8333, 0.2386], ["C", 0.0, 0.3333, 0.2386], ["H", 0.1667, 0.6667, 0.2624], ["H", 0.3333, 0.0, 0.2624], ["H", 0.1667, 0.1667, 0.2624], ["H", 0.3333, 0.5, 0.2624], ["H", 0.5, 0.8333, 0.2624], ["H", 0.5, 0.3333, 0.2624], ["H", 0.6667, 0.6667, 0.2624], ["H", 0.8333, 0.0, 0.2624], ["H", 0.6667, 0.1667, 0.2624], ["H", 0.8333, 0.5, 0.2624], ["H", 0.0, 0.8333, 0.2624], ["H", 0.0, 0.3333, 0.2624], ["O", 0.0712, 0.1207, 0.854], ["Al", 0.5041, 0.3258, 0.9389], ["O", 0.0548, 0.7944, 0.8348], ["O", 0.6458, 0.7425, 0.7326], ["N", 0.4678, 0.4803, 0.648], ["O", 0.279, 0.4574, 0.856], ["O", 0.5219, 0.6902, 0.8373], ["O", 0.7101, 0.8536, 0.9633], ["O", 0.1375, 0.0349, 0.9159], ["O", 0.9565, 0.5388, 0.8633], ["O", 0.1229, 0.518, 0.8155], ["N", 0.2003, 0.5424, 0.9083], ["Ta", 0.5317, 0.212, 0.837], ["Al", 0.1828, 0.1679, 0.9431], ["Ta", 0.3335, 0.4993, 0.9302], ["N", 0.2681, 0.0643, 0.8055], ["O", 0.8312, 0.3414, 0.9169], ["O", 0.6837, 0.2868, 0.8616], ["Al", 0.1551, 0.628, 0.6766], ["Al", 0.2727, 0.8269, 0.734], ["O", 0.8019, 0.0978, 0.7489], ["Al", 0.7527, 0.677, 0.7175], ["N", 0.6704, 0.3645, 0.6499], ["Ta", 0.2536, 0.8886, 0.8309], ["O", 0.5024, 0.0011, 0.9642], ["O", 0.4567, 0.1566, 0.9164], ["Al", 0.9253, 0.1437, 0.843], ["Al", 0.886, 0.6397, 0.8458], ["Al", 0.8351, 0.5073, 0.6698], ["N", 0.4488, 0.3362, 0.8464], ["Ta", 0.2333, 0.6199, 0.7827], ["O", 0.6379, 0.0256, 0.9103], ["Al", 0.9684, 0.1445, 0.7693], ["O", 0.822, 0.5653, 0.8099], ["O", 0.7298, 0.6211, 0.8635], ["O", 0.2484, 0.3173, 0.8029], ["O", 0.282, 0.2602, 0.7483], ["O", 0.9992, 0.5165, 0.9629], ["O", 0.6244, 0.273, 0.7995], ["Ta", 0.627, 0.9012, 0.7407], ["O", 0.3057, 0.0477, 0.8615], ["N", 0.3596, 0.1681, 0.6489], ["O", 0.2762, 0.8089, 0.6943], ["O", 0.8925, 0.8343, 0.6999], ["Al", 0.4812, 0.0088, 0.9272], ["O", 0.984, 0.6412, 0.9174], ["O", 0.9309, 0.1471, 0.8053], ["O", 0.9858, 0.6104, 0.6963], ["O", 0.8659, 0.6735, 0.648], ["O", 0.6652, 0.4744, 0.9189], ["Al", 0.8503, 0.367, 0.8786], ["Al", 0.6825, 0.6265, 0.9006], ["O", 0.8302, 0.1733, 0.9659], ["Al", 0.8034, 0.1737, 0.9293], ["O", 0.1746, 0.8152, 0.9647], ["O", 0.6427, 0.9774, 0.7022], ["Al", 0.3696, 0.4048, 0.7734], ["Al", 0.0264, 0.0114, 0.7127], ["O", 0.0489, 0.179, 0.6998], ["O", 0.6615, 0.8524, 0.6473], ["O", 0.9875, 0.9792, 0.6458], ["Ta", 0.3379, 0.0217, 0.6775], ["Al", 0.3095, 0.4768, 0.667], ["O", 0.4652, 0.176, 0.7002], ["Al", 0.0009, 0.8466, 0.666], ["O", 0.833, 0.6491, 0.9628], ["Al", 0.2237, 0.0814, 0.7644], ["N", 0.3495, 0.8017, 0.8045], ["Al", 0.9584, 0.581, 0.7353], ["Al", 0.8802, 0.2764, 0.7335], ["O", 0.6606, 0.3432, 0.9637], ["Al", 0.7426, 0.9564, 0.892], ["Ta", 0.1553, 0.6827, 0.9334], ["O", 0.9636, 0.3062, 0.8631], ["O", 0.3397, 0.5448, 0.764], ["Ta", 0.5489, 0.8646, 0.8227], ["O", 0.3396, 0.1883, 0.9645], ["O", 0.1505, 0.9839, 0.6911], ["O", 0.1468, 0.332, 0.6469], ["O", 0.2668, 0.978, 0.743], ["O", 0.3544, 0.3927, 0.6976], ["O", 0.1771, 0.3283, 0.9614], ["O", 0.0549, 0.3147, 0.7485], ["Al", 0.2802, 0.0298, 0.9011], ["O", 0.3037, 0.875, 0.9132], ["O", 0.3009, 0.6352, 0.649], ["Ta", 0.5092, 0.3568, 0.6738], ["O", 0.8275, 0.6267, 0.7478], ["O", 0.6391, 0.8931, 0.7871], ["O", 0.8325, 0.1548, 0.6485], ["O", 0.4955, 0.0098, 0.838], ["O", 0.8388, 0.4003, 0.7517], ["O", 0.4926, 0.5807, 0.898], ["Ta", 0.1505, 0.5262, 0.8606], ["Al", 0.1956, 0.3341, 0.7211], ["N", 0.1318, 0.662, 0.7532], ["O", 0.3176, 0.6405, 0.9612], ["O", 0.8754, 0.309, 0.6965], ["O", 0.3237, 0.322, 0.9194], ["O", 0.0148, 0.0227, 0.9644], ["O", 0.5538, 0.4649, 0.7748], ["O", 0.4846, 0.4885, 0.9616], ["O", 0.2496, 0.7297, 0.8583], ["O", 0.5015, 0.9999, 0.6494], ["O", 0.1689, 0.4726, 0.6932], ["Al", 0.994, 0.2789, 0.674], ["O", 0.6904, 0.5158, 0.6957], ["Ta", 0.2442, 0.199, 0.833], ["Al", 0.8628, 0.9279, 0.9399], ["Al", 0.6629, 0.9987, 0.6644], ["O", 0.4339, 0.8357, 0.7456], ["O", 0.7671, 0.815, 0.908], ["O", 0.1578, 0.8389, 0.647], ["Ta", 0.7218, 0.4584, 0.7786], ["Al", 0.8243, 0.4967, 0.9412], ["O", 0.89, 0.0797, 0.9155], ["Al", 0.4701, 0.5224, 0.8576], ["O", 0.9984, 0.507, 0.6483], ["O", 0.7443, 0.9893, 0.8534], ["O", 0.034, 0.0311, 0.7531]]}, "definitions": "The barrier for holes is the channel's valence edge less the insulator's, and that for electrons is the insulator's conduction edge less the channel's. By our own rule, the glass's valence edge passes over one filled level for every 20 anions, which in oxides usually puts it 0.2 to 0.7 eV under the highest, and with nitrogen can put it further. Its conduction edge passes over up to as many empty levels that are spread over fewer than ten atoms.", "run_times": ["r²SCAN and HSE06 on the channel's crystal (8 atoms): 8 s on 16 vCPUs (Intel Xeon).", "melt, quench and vibrations of the glass with PET-MAD, 6 runs (117 atoms): 2,170 to 2,951 s each on 4 vCPUs (AMD EPYC).", "r²SCAN relaxation of the glass in the DFT code, 6 runs (117 atoms): 241 to 539 s each on 16 vCPUs (AMD EPYC, Intel Xeon).", "levels of the glass in the DFT code, once with HSE06 and twice with dielectric-dependent PBE0, 6 runs (117 atoms): 189 to 455 s each on 16 vCPUs (AMD EPYC).", "melt and quench of the insulator on the channel with PET-MAD, 10 runs (288 atoms): 1,236 to 1,869 s each on 16 vCPUs (AMD EPYC).", "r²SCAN relaxation of the stack in the DFT code, 10 runs (384 atoms): 249 to 500 s each on 16 vCPUs (AMD EPYC, Intel Xeon)."]}